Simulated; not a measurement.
{"formula": "BaBi2F8", "space_group": "C2/m", "property": "band gap under pressure", "method": {"name": "r²SCAN, from cells of slightly less and more volume with the shape and atoms relaxed, at 0 K", "program": "dft", "known_error": "In our tests of r²SCAN on nine mostly stiff crystals without moments, the gap's dE/d ln V was on average 1.0 eV from the measured one and its dE/dP 7 meV per GPa, though a soft crystal's error per GPa can be many times that."}, "notes": ["The slopes leave out spin–orbit coupling, which can change them.", "The remaining notes are on the crystal's structure and ground state.", "Without spin–orbit coupling, the gap in r²SCAN of a compound of Pb, Bi or Po can be far wider than the real one, as it is in PbTe and Bi₂Te₃.", "With spin–orbit coupling a gap in r²SCAN is usually too narrow, so it needn't be nearer the real one than the gap without."], "caution": "Some of these results are doubtful; see the notes after them.", "values": {"gap_slope_with_pressure_meV_per_GPa": 4.1, "gap_slope_with_log_volume_eV": -0.32, "least_direct_gap_slope_with_log_volume_eV": -0.84, "hydrostatic_bulk_modulus_GPa": 76.7}, "structure": {"cell": {"a": 7.189, "b": 10.806, "c": 4.374, "beta": 100.86}, "sites": [["Ba", "2a", 0, 0, 0], ["Bi", "4h", 0, 0.3235, 0.5], ["F", "4g", 0, 0.2511, 0], ["F", "4i", 0.3826, 0, 0.2082], ["F", "8j", 0.1857, 0.1365, 0.5649]], "relaxed_in": "r²SCAN", "starting_structure": "a calculated one, made by putting other elements into a structure from the Materials Project or the Crystallography Open Database and relaxing it with the learned potential PET-OMat"}, "ground_state": {"method": "r²SCAN", "program": "dft", "energy_above_hull_meV_per_atom": 4, "band_gap_eV": 4.87, "band_gap_with_spin_orbit_eV": 4.12, "magnetic_order": "none"}, "notes_on_the_results": {"notes": ["With 2% less and more volume (steps of 0.02 in ln V), and the shape and atoms relaxed, the pressure changes by +1.61 and −1.46 GPa, which is a bulk modulus of 76.7 GPa. Each 1% of volume changes a by 0.31%, b by 0.28% and c by 0.37%, and the angles too.", "The r²SCAN gap changes by +5 meV when squeezed and by −7 meV when stretched, so dE/d ln V is −0.32 eV and dE/dP is 4.1 meV per GPa.", "The least direct gap changes by +16 meV when squeezed and by −18 meV when stretched, so its dE/d ln V is −0.84 eV and its dE/dP is 11.0 meV per GPa.", "In this method a strain lowers the structure's energy, so it is mechanically unstable, and these results are for it with its symmetry kept.", "A slope of under 1 eV in the volume is within the method's error, so even its sign is unsure."]}, "run_times": {"this_property": ["r²SCAN relaxation in a fixed cell, 7 runs (11 atoms, 288 k-points): from 10 s (1 step) to 17 s (4 steps) on 16 vCPUs (AMD EPYC), summing to 98 s.", "r²SCAN single point with band energies, 3 runs (11 atoms): from 18 s (72 k-points, bands at 47 k-points) to 21 s (75 k-points, bands at 73 k-points) on 4 vCPUs (AMD EPYC), summing to 57 s.", "Together these used 30 vCPU-minutes."]}}